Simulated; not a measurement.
{"defect": "interstitial O", "place": "1.9 Å into the Si from interface 1, Si(110) under nitrided SiO₂", "stack": "nitrided SiO₂ on Si(110)", "series": ["interstitial O beside site 220 in a stack of nitrided SiO₂ on Si(110), and in stacks of the same bonding, by the channel's share of Ge"], "model": "The clean cell has 235 atoms and is 10.9 × 11.5 Å in the plane. It repeats 19 Å of Si and 13 Å of amorphous SiO₂, with no vacuum. In the plane the Si has r²SCAN's lattice constant (a = 5.444 Å). The film is one small, fully bonded network of about 2.3 g/cm³, which stands in for the glass. It has five N atoms near interface 1 and three near interface 2, but its band edges and permittivity are taken as the pure oxide's. The channel's atoms with one, two and three bonds to O or N number 11, 0 and 0 at interface 1, and 10, 0 and 1 at interface 2. The cell is one of 48 networks that were annealed by switching bonds under a model of springs, with four H atoms on chosen sorts of site. The learned potential PET-MAD relaxed the lowest, and r²SCAN chose among eight for a low energy, a clean gap, a small field in the channel and a usual density. The cell was aged until 47 anneals and pushes with PET-MAD proposed nothing that r²SCAN put 0.01 eV lower. r²SCAN then relaxed its atoms and its period. A real interface has many local structures, and this is only one.", "method": "Plane-wave PAW DFT in our DFT code, with waves that fade out about a cutoff of 510 eV and end at 561, the one k-point (¼, ¼, ¼) and 0.01 eV of Gaussian smearing. The meta-GGA r²SCAN and the screened hybrid HSE06 each relaxed all the atoms, at a fixed lattice. The learned potential PET-MAD, which knows no charge, relaxed 124 starts near this site and proposed 19 forms. Rough neutral single points, and then the relaxed states' orbitals, suggested which charges could be stable with the Fermi level between about -1.6 and 2.7 eV on HSE06's scale below. No charge past ±4 was tried, nor past ±2 in a cell that differs from the clean one only by an O atom or an added H. r²SCAN relaxed the likeliest forms, and some that were built by rule, with the charge +1, 0, −1 or −2. In each charge that it held, it also relaxed any new form among the lowest two that another learned potential found from those forms and 32 or more distortions. That search had two rounds, whose starts and forms are counted together, repeats included. The second had more and other distortions, and handed up to twice as many forms to r²SCAN. HSE06 relaxed the lowest of them and further starts, with the charge +1, 0 or −1. Each charge's lowest state was then solved again, in every functional, with a free spin and a search for lower electronic states. A charge counts only if it stays at the defect. Its periodic images are removed by this study's own solution of Komsa and Pasquarello's model, with a Gaussian charge and a fitted dipole between layers of calculated permittivity, lined up at the far atoms. As a check, HSE06 relaxed each state again in a cell of twice the area, without that search. A layer's band edges are calculated apart, in the same functional on a k-mesh, and lined up by the potential at its inner atoms. They are the bulk material's, and lack a thin layer's confinement, though a monolayer's are those of the lone sheet. A crystal's have r²SCAN's shift from spin–orbit coupling, which nothing else has, and a glass's lie in the tails of its bands. No energy has vibrations or temperature.", "known_errors": "Against 10 measured levels of dangling bonds at Si and SiC under SiO₂, HSE06 was 0.58 eV off on average (28% of the gap). That failed our check, as it did no better between like cases than predicting no change. On Si its +1/0 levels were on average 0.31 eV too low (28%), and its 0/−1 levels 0.13 eV too high (12%). On SiC those of a C adatom over a second-layer C, which may not be the measured centre, were 2.01 eV too high (62%). Against 46 measured levels of main-group defects in bulk crystals, placed in the middle of such stacks' channels, HSE06 gave a value for 43, and was 0.13 eV off on average (7% of the gap). That missed our marks, but beat predicting no change between like cases. Against 24 measured levels of transition metals placed likewise, HSE06 was 0.18 eV off on average (13% of the gap). That passed our check. Against 9 measured levels in insulators, which are less surely assigned, HSE06 gave a value for 7, and was 0.54 eV off on average (8% of the insulator's calculated gap), mostly too low. That missed our marks, but beat predicting no change between like cases. Against 36 measured valence offsets at insulators, HSE06 was 0.73 eV off on average (36% of their size), mostly too low. That missed our marks, but beat predicting no change between like cases. HSE06's isotropic hyperfine couplings were a median of 22% from 9 measured ones. That missed our marks, but beat predicting no change between like cases. A 4×4 k-mesh moved r²SCAN's formation energies of seven defects by up to 0.03 eV (about 1%) in a stack on Si that is 12 Å wide, and a Si vacancy's by 0.18 eV (about 5%) in one of 11 Å. The search for forms had one round unless the method says two, and it can miss a lower one, above all in a glass. After one round, a harder search put some charge over 0.1 eV lower in r²SCAN in 18 of 70 random defects, by 0.55 eV on average (19% of those formation energies) and up to 1.3. After two, a third round did so in 8 of 50 others, by 0.47 eV on average (23% of those formation energies) and up to 1.0. A state with fewer than two unpaired electrons had our DFT code's light search for lower electronic states, and its standard one lowered none of 180 such states. In 139 defects, VASP's r²SCAN levels on the same structures differed by 0.02 eV on average (0.8% of the first layer's HSE06 gap).", "notes": ["None of the other charges that were tried gave HSE06 a deep level in that range. This cell can't show a shallow level."], "conventions": "Edges, levels and orbitals count from each functional's own valence edge of Si, where that layer comes nearest to the defect. A formation energy has the Fermi level there, and exchanges atoms with O₂ molecules. Atoms keep their numbers in the clean stack. The near atoms' places count from the defect's centre, with z across the layers. Each is at its periodic image nearest that, so a bond may cross the cell's edge. An IAO charge is an atom's charge in our DFT code's intrinsic atomic orbitals.", "band_edges_eV": {"HSE06": {"Si": {"valence": 0.0, "conduction": 1.13}, "amorphous SiO₂": {"valence": -3.48, "conduction": 3.99}}, "HISS": {"Si": {"valence": 0.0, "conduction": 1.41}, "amorphous SiO₂": {"valence": -3.94, "conduction": 4.6}}, "TASK": {"Si": {"valence": 0.0, "conduction": 1.0}, "amorphous SiO₂": {"valence": -3.27, "conduction": 5.22}}, "r²SCAN": {"Si": {"valence": 0.0, "conduction": 0.76}, "amorphous SiO₂": {"valence": -2.9, "conduction": 3.46}}, "G₀W₀ from HSE06, in the bulk crystal, on HSE06's scale, with no like correction to the defect's levels": {"known_error": "G₀W₀'s edges aren't shown to be better than the hybrids'. It has no vertex terms or vibrations, its gap of Si is 1.41 eV, or 26% over the 1.12 measured at room temperature, and a start from r²SCAN made seven crystals' gaps 6 to 15% narrower.", "Si": {"valence": -0.55, "conduction": 0.86}}}, "lowest held charges as the Fermi level rises through the gap of Si": {"HSE06": ["0"], "HISS": ["0"], "TASK": ["0"], "r²SCAN": ["0"]}, "charge_states": [{"charge": "0", "formation_energy_eV": {"HSE06": -2.72, "HISS": -2.97, "r²SCAN": -2.89}, "in_HSE06": {"net_spin_moment_mu_B": 0, "atoms": [{"atom": "O236", "bonds_angstrom": {"Si119": 1.607, "Si97": 1.631}, "bond_angles_degrees": [146.7], "iao_charge": -0.92}, {"atom": "Si97", "bonds_angstrom": {"O236": 1.631, "Si85": 2.295, "Si99": 2.312, "Si103": 2.345}, "bond_angles_degrees": [94.4, 97.1, 111.8, 113.5, 118.8, 119.4], "iao_charge": 0.55, "iao_charge_in_the_clean_stack": -0.05}, {"atom": "Si119", "bonds_angstrom": {"O236": 1.607, "O222": 1.647, "Si117": 2.303, "Si112": 2.35}, "bond_angles_degrees": [90.8, 104.2, 105.9, 106.1, 119.7, 125.5], "iao_charge": 0.99, "iao_charge_in_the_clean_stack": 0.52}], "new_bonds_angstrom": {"Si97–O236": 1.63, "Si119–O236": 1.61}, "broken_bonds_angstrom": {"Si97–Si119": 3.1}, "largest_move_of_a_host_atom_angstrom": {"within 5 Å": 0.66, "beyond": 0.09}, "included_correction_for_periodic_images_eV": 0.0, "near_atoms_angstrom": {"O236": [0.0, 0.0, 0.0], "Si119": [-0.63, 0.36, 1.43], "Si97": [1.15, 0.34, -1.11], "O222": [0.68, 0.62, 2.4], "Si112": [-1.92, -1.61, 1.39], "Si85": [-0.32, 0.41, -2.87], "Si99": [2.43, -1.55, -0.77], "Si117": [-1.66, 2.4, 1.19], "Si103": [2.41, 2.3, -0.86], "Si89": [-1.67, -1.52, -2.63], "Si101": [-3.03, -1.53, -0.68], "Si100": [0.99, -3.43, -0.66], "Si109": [-0.37, -3.37, 1.33], "Si90": [-1.65, 2.34, -2.6], "Si106": [-3.07, 2.32, -0.69], "O196": [0.58, -3.01, 2.62], "Si110": [3.65, -1.52, 1.23]}}, "change of HSE06's formation energy in a cell of twice the area, eV": 0.0, "higher_forms_without_the_electronic_search": {"r²SCAN": [{"eV_higher": 0.2, "net_spin_moment_mu_B": 0, "new_bonds_angstrom": {"Si103–O236": 1.63, "Si114–O236": 1.6}, "broken_bonds_angstrom": {"Si103–Si114": 3.05}}, {"eV_higher": 1.77, "net_spin_moment_mu_B": 0, "new_bonds_angstrom": {"Si110–O236": 1.69, "Si114–O236": 1.65}, "broken_bonds_angstrom": {"Si114–Si116": 3.24}}, {"eV_higher": 2.86, "net_spin_moment_mu_B": 0, "new_bonds_angstrom": {"N126–O236": 1.44, "Si141–O236": 1.65}, "broken_bonds_angstrom": {"N126–Si141": 2.67}}, {"eV_higher": 3.46, "net_spin_moment_mu_B": 0, "new_bonds_angstrom": {"Si113–O236": 1.69, "N126–O236": 1.44}, "broken_bonds_angstrom": {"Si113–N126": 2.63}}]}}], "to_add_to_HSE06's_formation_energies_eV": {"with O from amorphous SiO₂ that is in equilibrium with the element Si": 4.29}, "HSE06's levels beyond that range, without the electronic search, eV": {"0/−1": 2.88}, "charges_tried_and_not_held": {"HSE06": {"+1": "a hole lay in the stack's own filled states, wholly or in part"}, "r²SCAN": {"+1": "a hole lay in the stack's own filled states, wholly or in part", "−2": "an electron lay in the stack's own empty states, wholly or in part"}}, "agreement_of_the_functionals": {"formation_energies_of_one_sign": "1 of 1"}, "run_times": ["r²SCAN relaxation in our DFT code (235 atoms): 43 s on 16 vCPUs (AMD EPYC).", "search of the defect's forms with the learned potential PET-MAD, 2 runs (236 atoms): 399 to 531 s each on 16 vCPUs (Intel Xeon).", "r²SCAN single point with a search for lower states in our DFT code (235 atoms): 89 s on 16 vCPUs (AMD EPYC).", "r²SCAN rough single points on the proposed forms in our DFT code, 6 runs (236 atoms): 31 to 127 s each on 16 vCPUs (AMD EPYC 9755).", "r²SCAN relaxation in our DFT code, 9 runs (236 atoms): 10 to 15 s each on one H100.", "relaxations with a learned potential, and not DFT, 4 runs (236 atoms): 5 to 16 s each on one shared H100.", "r²SCAN single point with a search for lower states in our DFT code, 3 runs (236 atoms): 11 to 31 s each on one H100.", "HSE06 relaxation in our DFT code (235 atoms): 224 s on 16 vCPUs (AMD EPYC).", "HSE06 single point with a search for lower states in our DFT code (235 atoms): 28 s on one H200.", "HSE06 relaxation in our DFT code, 4 runs (236 to 471 atoms): 14 to 29 s each on one H100.", "HSE06 single point with a search for lower states in our DFT code (236 atoms): 30 s on one H100.", "HISS single point with a search for lower states in our DFT code, 2 runs (235 to 236 atoms): 44 to 48 s each on one H100.", "TASK single point with a search for lower states in our DFT code (236 atoms): 11 s on one H100.", "TASK single point with a search for lower states in our DFT code (235 atoms): 95 s on 16 vCPUs (AMD EPYC).", "HSE06 relaxation in our DFT code (470 atoms): 34 s on one H200."]}